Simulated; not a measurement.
{"formula": "Ag2HgSiTe4", "space_group": "I-42m", "property": "Seebeck coefficient against doping and temperature", "of": {"carriers": "electrons"}, "method": {"name": "Boltzmann equation at a constant relaxation time, on HSE06's bands with spin–orbit coupling, as our own script fitted them to its levels and r²SCAN's", "program": "The DFT code and BoltzTraP2 26.3.1", "known_error": "In our tests on five undoped semimetals at 300 K, it had the wrong sign in two, and missed the measured coefficients by 8 to 79 μV/K, while it gave another, Fe₂VAl, a false gap of about 1 eV. In later tests with the DFT code on ScAs and WSi₂, whose bands overlap by over 1 eV, it had the right signs, and missed their small coefficients by up to 7 μV/K. In our tests on 16 doped crystals with gaps under 1 eV in r²SCAN, it missed 66 measured coefficients by 20 μV/K in the median, and nine in ten by under 70."}, "notes": ["BoltzTraP2 interpolated the bands from 156 k-points that symmetry leaves distinct, and misses further points near the edges by about 2 meV.", "Each mass is that of one parabolic band with as many electrons and the same conductivity or Seebeck coefficient. Those are of the electrons alone, and count the undoped crystal's own among them.", "The values without an axis are for grains of all orientations side by side.", "While one sign of carrier conducts, the coefficient depends on how the relaxation time changes with energy, and not on its length. The second set of values has scattering in proportion to the density of states, which in doped crystals missed measurements by more, nearly always falling short, and sometimes had the wrong sign.", "Doping only moves the Fermi level in the static crystal's bands, which is crude at 10²¹ per cm³. Phonon drag and polarons are left out, and whether the crystal can be so doped or so heated isn't calculated.", "The remaining notes are on the crystal's structure and ground state.", "r²SCAN+rVV10 puts Cu's and Ag's filled d levels too high, so such a compound's gap is typically 0.6 to 1.1 eV too narrow, and can close.", "With spin–orbit coupling a gap in r²SCAN+rVV10 is usually too narrow, so it needn't be nearer the real one than the gap without."], "caution": "Some of these results are doubtful; see the notes after them.", "structure": {"cell": {"a": 6.278, "c": 12.58}, "sites": [["Ag", "4d", 0, 0.5, 0.25], ["Hg", "2a", 0, 0, 0], ["Si", "2b", 0, 0, 0.5], ["Te", "8i", 0.2271, 0.2271, 0.378]], "relaxed_in": "r²SCAN+rVV10", "starting_structure": "a calculated one, made by putting other elements into a structure from the Materials Project or the Crystallography Open Database and relaxing it with the learned potential PET-OMat"}, "values": {"net_doping_per_cm3": [1e+18, 1e+19, 1e+20, 1e+21], "seebeck_coefficient_microvolt_per_K": {"300 K": [-178, -89, -52, null], "600 K": [-319, -185, -100, null], "900 K": [-306, -263, -141, null]}, "seebeck_coefficient_with_scattering_by_density_of_states_microvolt_per_K": {"300 K": [-116, 10, -16, null], "600 K": [-204, -43, -16, null], "900 K": [-239, -104, -21, null]}, "seebeck_coefficient_by_axis_microvolt_per_K": {"a": {"300 K": [-179, -92, -55, null], "600 K": [-325, -192, -105, null], "900 K": [-326, -272, -148, null]}, "c": {"300 K": [-174, -80, -44, null], "600 K": [-303, -165, -82, null], "900 K": [-247, -233, -114, null]}}, "conductivity_over_relaxation_time_1e18_per_ohm_m_s": {"300 K": [0.31, 2.2, 14, null], "600 K": [0.24, 1.9, 13, null], "900 K": [0.3, 1.6, 12, null]}, "conductivity_over_relaxation_time_by_axis_1e18_per_ohm_m_s": {"a": {"300 K": [0.33, 2.4, 16, null], "600 K": [0.26, 2.1, 16, null], "900 K": [0.34, 1.9, 15, null]}, "c": {"300 K": [0.27, 1.8, 8.7, null], "600 K": [0.19, 1.5, 8.1, null], "900 K": [0.23, 1.1, 7.2, null]}}, "undoped_seebeck_coefficient_microvolt_per_K": {"300 K": -579, "600 K": -303, "900 K": -220}, "undoped_seebeck_coefficient_with_scattering_by_density_of_states_microvolt_per_K": {"300 K": -805, "600 K": -404, "900 K": -270}, "undoped_seebeck_coefficient_by_axis_microvolt_per_K": {"a": {"300 K": -592, "600 K": -329, "900 K": -252}, "c": {"300 K": -549, "600 K": -239, "900 K": -133}}, "undoped_conductivity_over_relaxation_time_1e18_per_ohm_m_s": {"300 K": 6.9e-05, "600 K": 0.023, "900 K": 0.22}, "undoped_conductivity_over_relaxation_time_by_axis_1e18_per_ohm_m_s": {"a": {"300 K": 7.3e-05, "600 K": 0.024, "900 K": 0.24}, "c": {"300 K": 6.1e-05, "600 K": 0.019, "900 K": 0.17}}, "undoped_carriers_of_each_sign_per_cm3": {"300 K": 170000000000000.0, "600 K": 7.6e+16, "900 K": 9.6e+17}, "fermi_level_above_the_conduction_band_bottom_eV": {"300 K": [0.03, 0.16, 0.34, null], "600 K": [-0.04, 0.11, 0.32, null], "900 K": [-0.11, 0.05, 0.29, null]}, "conductivity_mass_in_electron_masses": {"300 K": [0.09, 0.13, 0.21, null], "600 K": [0.12, 0.15, 0.22, null], "900 K": [0.16, 0.17, 0.23, null]}, "seebeck_mass_in_electron_masses": {"300 K": [0.079, 0.15, 0.38, null], "600 K": [0.13, 0.2, 0.39, null], "900 K": [0.22, 0.26, 0.4, null]}, "highest_power_factor_over_relaxation_time_1e10_W_per_m_K2_s": {"300 K": 3.9, "600 K": 13, "900 K": 25}, "doping_at_that_power_factor_per_cm3": {"300 K": 6e+19, "600 K": 1e+20, "900 K": 2e+20}, "seebeck_coefficient_at_that_power_factor_microvolt_per_K": {"300 K": -65, "600 K": -94, "900 K": -110}, "with_a_coefficient_of_at_least_100_microvolt_per_K": {"highest_power_factor_over_relaxation_time_1e10_W_per_m_K2_s": {"300 K": 1.2, "600 K": 13}, "doping_at_that_power_factor_per_cm3": {"300 K": 4e+18, "600 K": 1e+20}, "seebeck_coefficient_at_that_power_factor_microvolt_per_K": {"300 K": -101, "600 K": -101}}, "gap_of_these_bands_eV": 0.48}, "ground_state": {"method": "r²SCAN+rVV10", "program": "dft", "energy_above_hull_meV_per_atom": 15, "magnetic_order": "none"}, "notes_on_the_results": {"notes": ["The bands are r²SCAN's, corrected by a fit to HSE06's own levels at 35 k-points. Near the edges the fit misses a point that is left out of it by about 4 meV, on average.", "The bands have a gap of 0.48 eV, against a gap of 0.07 eV in r²SCAN with spin–orbit coupling. HSE06 was made self-consistent on a thin k-mesh, which can widen a narrow gap by about 0.05 eV.", "Within 0.3 eV of their bottom, the conduction bands have minima at Γ (one valley) and at the zone-boundary point k = (0.5, 0.5, 0) (2 valleys, 0.19 eV higher). Here k is in the reciprocal axes of the conventional cell. Valleys with a barrier of under 15 meV between them count as one.", "The undoped crystal's own electrons and holes change the coefficient by 10 μV/K or more up to 10¹⁸ per cm³ at 900 K, and the second set's often at heavier doping and lower temperature too. Those values hang on the gap, and on giving electrons and holes the same relaxation time.", "The undoped values hang on the gap, and the coefficient above all on the assumption that electrons and holes have the same relaxation time. At 300 and 600 K they hold only for a perfect crystal, since a real one's defects can outnumber so few carriers.", "A null Seebeck coefficient at one doping is where the Fermi level would lie over 0.5 eV beyond the gap, which wasn't calculated.", "The highest power factor is sought among the dopings of 10¹⁷ to 10²¹ per cm³ that give the coefficient the carriers' own sign, and leave the Fermi level within 0.5 eV of the gap. At 300 and 600 K its coefficient is under 100 μV/K in size, so the carriers' own conduction of heat would leave a poor thermoelectric."]}, "run_times": {"this_property": ["r²SCAN single point, 2 runs (8 atoms): 6 s (36 k-points) and 6 s (147 k-points) on 4 vCPUs (AMD EPYC 9R45).", "r²SCAN single point with band energies (8 atoms, 5×5×5 k-mesh, bands at 61 k-points): 7 s on 16 vCPUs (AMD EPYC).", "r²SCAN single point with band energies, 3 runs (8 atoms, 5×5×5 k-mesh): from 10 s (bands at 10 k-points) to 24 s (bands at 14 k-points) on 4 vCPUs, summing to 44 s.", "r²SCAN+SOC single point with band energies, 5 runs (8 atoms, 75 k-points): from 13 s (bands at 9 k-points) to 44 s (bands at 75 k-points) on 16 vCPUs (AMD EPYC), summing to 2.2 min.", "r²SCAN+SOC single point with band energies (8 atoms, 75 k-points, bands at 5 k-points): 37 s on 4 vCPUs (AMD EPYC).", "Gaussian-process model of a hybrid's correction to the bands, 3 runs: 1 s each on 4 vCPUs (Intel Xeon), summing to 3 s.", "HSE06+SOC single point with band energies, 2 runs (8 atoms, 16 k-points, light settings): 4.3 min (bands at 12 k-points) and 4.7 min (bands at 18 k-points) on 16 vCPUs (AMD EPYC).", "BoltzTraP2, band interpolation and Boltzmann transport (8 atoms, 10 bands, 156 irreducible k-points): 6 s on 4 vCPUs (Intel Xeon).", "BoltzTraP2, band interpolation and search for valleys (8 atoms, 10 bands, 156 irreducible k-points): 7 s on 4 vCPUs (Intel Xeon).", "Together these used 3.1 vCPU-hours."]}}